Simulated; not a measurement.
{"formula": "HfFe2Si2", "space_group": "Pbcm", "property": "altermagnetism and spin splitting", "method": {"name": "r²SCAN", "program": "dft", "known_error": "Its classing of a given order agreed with a second analysis for all 137 antiferromagnets in our tests, so it is as sure as the calculated order and structure."}, "notes": ["In the calculated order, spins are parallel out to 2.50 Å, and opposed in all of the Fe2–Fe2 pairs at 2.99 Å and in none of the Fe1–Fe2 pairs at 3.04 Å. An element's sites are numbered as they come in the structure. The real crystal's pattern can be another.", "The values leave out spin–orbit coupling.", "The remaining notes are on the crystal's structure and ground state.", "r²SCAN can give a metal moments that are too large, or that the real one lacks, and can choose the wrong order."], "values": {"is_altermagnet": false, "largest_spin_moment_within_a_sphere_μB": 2.11, "best_other_order_less_best_altermagnet_meV_per_magnetic_atom": -18}, "structure": {"cell": {"a": 7.42, "b": 7.1, "c": 4.992}, "sites": [["Hf", "4d", 0.2476, 0.1005, 0.25], ["Fe", "4c", 0.6135, 0.25, 0], ["Fe", "4d", 0.1103, 0.4865, 0.25], ["Si", "4c", 0.9425, 0.25, 0], ["Si", "4d", 0.4162, 0.4501, 0.25]], "relaxed_in": "r²SCAN", "starting_structure": "a calculated one from the Materials Project"}, "ground_state": {"method": "r²SCAN", "program": "dft", "energy_above_hull_meV_per_atom": 0, "magnetic_order": "antiferromagnetic"}, "notes_on_the_results": {"notes": ["It isn't an altermagnet, since an inversion takes one spin's atoms to the other's, which makes the two spins' bands the same at every k-point. Of the orders that were searched, the best altermagnet lies 18 meV per Fe higher. That compares the best order of each sort on the structure and k-points of the search's rougher runs, and so leaves out what each gains by relaxing."]}}